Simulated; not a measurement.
{"formula": "C4H4BrCu3N6", "space_group": "P-1", "property": "refractive index and optical absorption", "method": {"name": "r²SCAN+rVV10 by independent particles, moved to HSE06's gap, without excitons, local fields, phonons or spin–orbit coupling", "program": "dft", "known_error": "In our tests on 54 crystals with direct gaps over 1.2 eV, it missed the refractive index measured below the gap by 3% on average, while Abbe numbers were about a quarter too high, and absorption near the edge was often only half the measured."}, "notes": ["Local fields, which are strong in a molecule or a molecular ion, would lower the index most along its bonds, and can halve the birefringence.", "The onsets share the error of HSE06's gap. In our tests on 80 compounds of Cu or Ag, HSE06 missed the measured gap by 0.35 eV on average, and was usually too narrow.", "Coordinates of k are in the reciprocal axes of the conventional cell.", "The remaining notes are on the crystal's structure and ground state.", "r²SCAN binds monovalent Cu in halides too weakly against divalent Cu and the metal, by 0.3 to 0.5 eV for each Cu atom in our tests against measurement. So it makes the real CuCl, CuBr and CuI unstable, and halides with less Cu too stable.", "r²SCAN+rVV10 puts Cu's and Ag's filled d levels too high, so such a compound's gap is typically 0.6 to 1.1 eV too narrow, and can close."], "caution": "The crystal's structure or ground state is in some doubt; see the notes after the results.", "structure": {"cell": {"a": 7.162, "b": 8.592, "c": 14.029, "alpha": 85.28, "beta": 83.91, "gamma": 81.84}, "sites": [["Cu", "2i", 0.0342, 0.1492, 0.1931], ["Cu", "2i", 0.139, 0.0911, 0.6855], ["Cu", "2i", 0.2083, 0.4069, 0.0716], ["Cu", "2i", 0.2996, 0.5121, 0.4769], ["Cu", "2i", 0.3192, 0.9303, 0.2885], ["Cu", "2i", 0.3845, 0.8639, 0.84], ["C", "2i", 0.0062, 0.6473, 0.191], ["C", "2i", 0.1101, 0.6537, 0.6434], ["C", "2i", 0.2018, 0.9632, 0.0255], ["C", "2i", 0.2315, 0.8272, 0.5493], ["C", "2i", 0.2931, 0.208, 0.404], ["C", "2i", 0.3029, 0.6483, 0.1848], ["C", "2i", 0.3166, 0.1494, 0.9408], ["C", "2i", 0.4683, 0.3462, 0.3112], ["N", "2i", 0.0311, 0.7694, 0.2377], ["N", "2i", 0.0784, 0.7856, 0.6881], ["N", "2i", 0.1567, 0.8984, 0.6274], ["N", "2i", 0.1646, 0.0887, 0.0767], ["N", "2i", 0.1723, 0.5684, 0.1565], ["N", "2i", 0.2055, 0.6739, 0.5561], ["N", "2i", 0.2234, 0.7704, 0.2335], ["N", "2i", 0.239, 0.2094, 0.0217], ["N", "2i", 0.2967, 0.9959, 0.9397], ["N", "2i", 0.3546, 0.3504, 0.394], ["N", "2i", 0.3633, 0.1212, 0.3317], ["N", "2i", 0.4778, 0.2104, 0.2719], ["H", "2i", 0.0661, 0.5436, 0.6731], ["H", "2i", 0.1299, 0.3868, 0.8175], ["H", "2i", 0.1587, 0.8495, 0.0479], ["H", "2i", 0.1975, 0.1703, 0.4633], ["H", "2i", 0.3097, 0.8824, 0.4888], ["H", "2i", 0.3861, 0.2153, 0.8824], ["H", "2i", 0.4532, 0.6149, 0.1691], ["H", "2i", 0.4531, 0.5603, 0.7184], ["Br", "2i", 0.2618, 0.5973, 0.9116], ["Br", "2i", 0.39, 0.2664, 0.6419]], "relaxed_in": "r²SCAN+rVV10", "starting_structure": "a measured one from the Crystallography Open Database"}, "values": {"refractive_index_at_long_wavelengths": 1.95, "electronic_permittivity": 3.82, "refractive_index_at_589_nm": 2.02, "refractive_index_at_589_nm_by_polarisation": {"at 37° from a": 1.88, "at 47° from c": 2.06, "at 21° from b": 2.11}, "birefringence_at_long_wavelengths": 0.22, "birefringence_at_589_nm": 0.232, "abbe_number": 19, "onset_of_direct_absorption_at_1_per_μm_eV": 3.57, "onset_above_band_gap_eV": 0.12, "onset_of_direct_absorption_at_10_per_μm_eV": 4.19, "direct_absorption_at_589_nm_per_μm": 0, "efficiency_of_an_ideal_solar_cell_0.5_μm_thick_by_direct_absorption_percent": 1.0}, "ground_state": {"method": "r²SCAN+rVV10", "program": "dft", "energy_above_hull_meV_per_atom": 212, "magnetic_order": "none"}, "notes_on_the_results": {"notes": ["Every transition is moved up by 1.18 eV, which makes the least direct gap 3.51 eV, as in HSE06. The band gap in HSE06 is 3.46 eV, and without phonons nothing is absorbed between the two.", "The transition across r²SCAN+rVV10's least direct gap, at a point near k = (0.28, −0.16, 0.33), is weak: its Kane energy 2|p|²/m is 0.01 eV, as a mean over polarisations. The first transition at that point whose mean Kane energy is 1 eV or more lies 1.79 eV higher.", "Some polarisation reaches 1 per μm at 3.52 eV, and at 3.90 eV all of them do, a spread of 0.37 eV. The first polarisation lies at 41° from a and the last at 42° from b, 86° apart.", "Up to 11 eV, the mean ε₂, smoothed by 0.1 eV, has peaks of 4.4 at 5.5 eV and 3.5 at 8.8 eV.", "The remaining notes are on the crystal's structure and ground state.", "Its volume ends 6% smaller than in the measured structure from which it began."]}, "run_times": {"this_property": ["HSE06 single point with band energies (72 atoms, 8 k-points, bands at 6 k-points): 85 s on 32 vCPUs (Intel Xeon).", "r²SCAN+rVV10 single point with independent-particle optics (72 atoms, 24 k-points, 12-point k-mesh for the optics, 420 bands, k·p interpolation between the k-points): 2.4 min on 16 vCPUs (Intel Xeon).", "r²SCAN+rVV10 single point with independent-particle optics (72 atoms, 24 k-points, 1 k-point for the optics, 97 empty bands): 89 s on 16 vCPUs (Intel Xeon).", "Together these used 1.8 vCPU-hours."]}}